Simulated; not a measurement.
{"formula": "Gd3Ni6Al2", "space_group": "Im-3m", "property": "Bader charges", "method": {"name": "r²SCAN, with Bader's analysis of the density", "program": "our DFT code", "known_error": "In our tests on over 100 crystals, our DFT code's and VASP's mean charges of an element differed by 0.01 e in the median, and by about 0.3 e at most, in perchlorates, where our DFT code's match a calculation with all the electrons."}, "notes": ["A Bader charge is not an oxidation state: in a salt it's usually smaller, and in an alloy it also counts how the atoms share the space.", "Our own script averages the atoms' charges, and gives any maximum of the density on a bond between two like atoms of a non-metal or metalloid to those atoms.", "Electrons between the atoms, as in an electride, count as an atom's unless the density has a maximum there.", "The remaining notes are on the crystal's structure and ground state.", "r²SCAN can choose the wrong magnetic order in a metal."], "structure": {"cell": {"a": 8.914}, "sites": [["Gd", "12e", 0.2938, 0, 0], ["Ni", "24h", 0, 0.3329, 0.3329], ["Al", "8c", 0.25, 0.25, 0.25]], "relaxed_in": "r²SCAN", "starting_structure": "a measured one from the Crystallography Open Database"}, "values": {"mean_charges_e": {"Gd": 1.23, "Ni": -1.0, "Al": 1.16}, "mean_basin_volumes_Å3": {"Gd": 19.1, "Ni": 16.3, "Al": 10.9}}, "ground_state": {"method": "r²SCAN", "program": "our DFT code", "energy_above_hull_meV_per_atom": 0, "magnetic_order": "ferromagnetic"}, "run_times": {"this_property": ["Our DFT code, r²SCAN single point with Bader charges (22 atoms, 256 k-points, spin-polarised): 71 s on 16 vCPUs (Intel Xeon)."]}}